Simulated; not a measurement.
{"film": "amorphous In–Ga–Zn oxide (In:Ga:Zn = 2:1:1)", "defect": "two H in an oxygen vacancy", "method": "Plane-wave PAW DFT in VASP 6.6.1, with the potentials In_d, Ga_d_GW, Zn, O and H, at 450 eV, in a periodic amorphous cell of about 72 metal atoms, made self-consistent at the one k-point (¼, ¼, ¼). Each run begins with a rough one in PBEsol, which in a charged cell gives a BRMIX warning, as it starts from neutral atoms. Every run is a single point at a structure that r²SCAN relaxed in our DFT code, in a cell that a learned potential had quenched. A defect's structure is a minimum from a search about one site. It needn't be the lowest there, nor its charge the stable one. The cell has one defect for about 100 O, and a uniform background cancels any charge. Its O are matched to the perfect film's by the least movement, which also names any vacant site, and a distance from the defect is from the nearest of that site and its H. r²SCAN and LAK are meta-GGAs, and HSE06 is a screened hybrid. A shift is a core electron's binding energy, as XPS sees it, less its element's mean in the perfect cell. An initial-state shift has no hole, and is that of the depth of r²SCAN's 1s level, for the metals too. A shift with the hole comes from the cost in total energy of taking an electron from one atom's O 1s, In 3d, Ga 2p or Zn 2p shell and out of the cell, while the valence electrons relax, without spin, and the atoms and the other core electrons are held. That cost less the 1s level's depth is set against its mean over eight O, or two atoms of that metal, drawn at random from the perfect cell, and the difference is added to the initial-state shift. A defect's cell is aligned with the perfect one on the levels of the half of the atoms that lie furthest from the defect. The atoms described are any hydroxyl's O, the nearest metal to any H on metal and, where electrons are trapped, the nearby metal or pair of metals whose spheres gain most s electrons in r²SCAN. Beside an H, those must also match the metals that hold the electrons in our DFT code. If that leaves no O or no metal, the most changed one is added, which is that within 4 Å whose 1s level the defect moves most, up or down. In, Ga and Zn count as bonded to O within 2.65, 2.35 and 2.5 Å, and to H within 2.45, 2.2 and 2.25, and H to O within 1.3.", "film's_making": "The film is modelled by 8 cubic, periodic and stoichiometric cells of 171 atoms, with no surface and no hydrogen of their own. A learned potential cooled each from a melt, at 10 K/ps from 1,900 to 700 K, at no pressure. r²SCAN relaxed the cells to zero pressure, though a cube keeps a shear stress of about 1 GPa, and aged them: it put a vacancy (neutral, and +2) or a proton at each O, or a hydride beside each metal atom, relaxed, undid that and relaxed again, and kept any form that was over 0.04 eV lower with no O–O or metal–metal bond. A wider search can still find lower ones. A sputtered or ALD film isn't made so, and its structure may differ.", "known_errors": "An initial-state shift can have the wrong sign beside a defect: in our first 450 or so defects, r²SCAN's hole added 0.4 to 1.0 eV at a hydroxyl, and took 0.3 to 1.0 eV from a metal with trapped electrons, 0.2 ± 0.1 from a hydride's metal and 0.1 ± 0.2 from an O beside a vacancy. Beside a charged defect that was alone, with no free carriers, the shifts would be roughly 0.2 eV higher for each positive charge and lower for each negative one, which can be 100% of them, and that isn't added. The few drawn atoms leave the zero of the shifts with a hole unsure by about 0.04 eV, or 8% of a shift of 0.5 eV. In five defects' cells, a cutoff of 600 eV or four k-points moved r²SCAN's shifts by at most 0.01 eV, or 2% of their mean size. Between gases, such shifts were within about 5% of those of PySCF with all electrons, though each metal had only two or three gases. No larger cell was tried, and no second code has repeated a film.", "lab_check": "Against hydroxyls' measured O 1s shifts in eight crystalline hydroxides and oxyhydroxides, r²SCAN's were 14% (0.16 eV) off on average, mostly too small, which passes our bar of 25%. LAK's and HSE06's were 12% off. In amorphous InGaZnO₄, ZnGa₂O₄ and ZnAl₂O₄, seven separations of O 1s from a metal's line, less the same in that metal's own oxide, were 92% (0.23 eV) off in r²SCAN, which misses that bar, though the sources themselves scatter by 0.1 to 0.3 eV. The shifts of metal–metal bonds in GaSe and InSe had the right sign and were 33% too small, but are too few for a test. No shift at a vacancy or a hydride was checked.", "series": "XPS shifts: pairs of H in oxygen vacancies in amorphous In–Ga–Zn oxide (In:Ga:Zn = 2:1:1)", "cell": {"name": "cell 8, site 147", "atoms_with_no_defect": "In36 Ga18 Zn18 O99", "side_Å": 12.94, "film's_density_g/cm³": 6.1}, "charge": "0", "hydrogen_is": "two H on metals", "metals_about_the_vacant_site_in_the_perfect_film": "InGa2Zn", "atoms_within_4_Å_of_the_defect_or_described_below,_by_their_numbers_in_this_cell,_xyz_in_Å": "the vacant site: 0.02 -0.13 0.26; H 170: 0.00 0.00 0.00; H 171: 0.47 -1.14 -2.40; Ga 45: 1.07 0.35 1.49; Zn 65: -1.63 -0.35 0.81; In 32: 1.82 -0.69 -3.49; In 34: -0.82 -2.46 -2.50; In 14: 0.52 1.46 -1.22; O 90: -0.65 0.60 2.30; O 168: 0.60 -3.16 -1.07; O 155: -0.96 0.87 -2.52; O 121: 2.50 -0.37 0.52; O 74: 1.29 2.15 0.70; O 101: -1.93 -1.56 -0.98; O 127: 0.66 -1.51 -5.07; O 105: 2.38 0.98 -2.17; O 158: 3.27 -1.76 -2.18; O 122: -1.47 -2.29 1.49; Ga 47: -0.04 -3.18 0.60; O 97: -2.28 -1.56 -3.74; O 106: -3.27 0.42 0.03; O 110: 1.78 -0.47 3.03; O 118: -1.55 2.93 -0.10; O 119: 1.41 1.16 -4.71; O 91: 1.40 -2.96 1.64; In 1: -2.80 -0.01 -2.28; In 4: 2.70 -3.69 -1.28; O 134: 1.37 -4.33 -4.06; O 153: -1.19 -4.44 -3.12; Ga 46: 0.90 -3.30 -5.47; In 10: -0.51 2.10 -4.16; In 18: 3.89 -0.04 -1.00; In 7: -0.07 3.70 1.19; In 2: -1.54 -1.15 -5.74; In 28: 3.21 -1.86 1.82; O 147: 3.74 -0.54 -4.55", "atoms": [{"line": "O 1s of atom 91", "is": "the most changed O within 4 Å", "neighbours_(and_how_many_O_each_metal_has)": "Ga at 1.79 Å (4 O), Ga at 1.89 Å (5 O), In at 2.13 Å (6 O)", "from_the_defect_Å": 3.44, "in_the_perfect_film": "Ga at 1.85 Å (4 O), Ga at 1.89 Å (5 O), In at 2.36 Å (6 O), In at 2.39 Å (6 O)", "moved_from_there_Å": 0.95, "initial-state_shift_in_r²SCAN_eV": -0.61, "of_which_the_change_from_the_perfect_film_eV": -1.03, "shift_with_the_hole_eV": {"r²SCAN": -0.28, "LAK": -0.3, "HSE06": -0.31}}, {"line": "Zn 2p of atom 65", "is": "the nearest metal to an H on metal", "neighbours": "O at 1.98, 2.02, 2.06 and 2.19 Å; H at 1.85 Å; nearest metal Ga at 2.87 Å", "from_the_defect_Å": 1.75, "in_the_perfect_film": "O at 1.92, 1.95, 1.97 and 2.10 Å; nearest metal Ga at 2.85 Å", "moved_from_there_Å": 0.57, "initial-state_shift_in_r²SCAN_eV": 0.52, "of_which_the_change_from_the_perfect_film_eV": 0.19, "shift_with_the_hole_eV": {"r²SCAN": 0.34, "LAK": 0.35, "HSE06": 0.37}}, {"line": "In 3d of atom 32", "is": "the nearest metal to an H on metal", "neighbours": "O at 2.13, 2.19, 2.20, 2.23 and 2.25 Å; H at 1.79 Å; nearest metal In at 2.93 Å", "from_the_defect_Å": 1.79, "in_the_perfect_film": "O at 2.12, 2.14, 2.20, 2.21, 2.27 and 2.34 Å; nearest metal In at 2.97 Å", "moved_from_there_Å": 0.33, "initial-state_shift_in_r²SCAN_eV": 0.06, "of_which_the_change_from_the_perfect_film_eV": -0.24, "shift_with_the_hole_eV": {"r²SCAN": -0.14, "LAK": -0.14, "HSE06": -0.14}}], "other_atoms_within_4_Å": {"columns": "the atom (and its neighbours), its distance from the defect in Å, its initial-state shift in r²SCAN, and the change in that from the perfect film, in eV", "rows": ["Ga 45 (4 O and 1 H, was 5 O) 1.70 0.42 -0.01", "In 34 (4 O and 1 H, was 5 O) 1.86 0.04 -0.17", "In 14 (4 O and 1 H, was 6 O) 1.97 0.39 0.14", "O 90 (Ga2Zn, was Ga2Zn2) 2.27 0.18 -0.13", "O 168 (In2Ga, was In3Ga) 2.42 -0.22 -0.35", "O 155 (In3) 2.47 -0.53 -0.43", "O 121 (In2Ga) 2.51 -0.49 -0.04", "O 74 (In3Ga) 2.60 0.94 -0.14", "O 101 (In3Zn, was In3Ga) 2.68 -0.40 -0.39", "O 127 (In2GaZn, was In3GaZn) 2.70 0.10 -0.53", "O 105 (In4) 2.86 -0.11 -0.10", "O 158 (In4) 2.87 -0.03 0.12", "O 122 (In2GaZn) 2.90 0.35 0.30", "Ga 47 (4 O, was 5 O) 3.07 -0.18 -0.50", "O 97 (In3, was In4) 3.09 -0.49 -0.31", "O 106 (In2GaZn) 3.30 0.11 -0.39", "O 110 (In3Ga) 3.30 -0.16 -0.31", "O 118 (In3, was In4) 3.32 -0.04 -0.30", "O 119 (In3Zn) 3.39 -0.34 -0.14", "In 1 (6 O) 3.47 -0.24 -0.41", "In 4 (5 O, was 6 O) 3.56 0.22 0.00", "O 134 (InGa2) 3.71 -0.12 0.21", "O 153 (In3Ga) 3.77 0.27 0.08", "Ga 46 (4 O) 3.77 -0.09 -0.26", "In 10 (6 O) 3.81 -0.33 -0.08", "In 18 (6 O) 3.85 -0.43 0.09", "In 7 (5 O) 3.89 0.23 -0.17", "In 2 (6 O) 3.90 -0.07 -0.07", "In 28 (6 O) 3.95 -0.41 -0.29", "O 147 (In3Zn) 3.95 -0.09 0.00"]}, "initial-state_shifts_in_r²SCAN_of_the_cell's_98_O": {"mean_change_from_the_perfect_film_of_the_19_within_4_Å_eV": -0.2, "greatest_eV": {"here": 0.94, "at_the_same_sites_in_the_perfect_film": 1.08}, "number_over_+0.8_eV": {"here": 1, "at_the_same_sites_in_the_perfect_film": 3}}, "mean_seconds_for_one_hole_on_16_vCPUs,_with_the_last_two_starting_from_r²SCAN's_orbitals": {"the start in PBEsol": 224, "r²SCAN": 348, "LAK": 434, "HSE06": 2811}, "run_times": ["r²SCAN ground state, with core levels and field gradients, in VASP, 2 runs (171 to 172 atoms): 584 to 1,074 s each on 16 vCPUs (AMD EPYC, Intel Xeon).", "single points with a core hole in r²SCAN, then LAK, then HSE06, in VASP, 3 runs (172 atoms): 3,112 to 4,291 s each on 16 vCPUs (AMD EPYC).", "LAK ground state, with core levels and field gradients, in VASP (172 atoms): 813 s on 16 vCPUs (AMD EPYC).", "HSE06 ground state, with core levels and field gradients, in VASP (172 atoms): 3,015 s on 16 vCPUs (AMD EPYC)."]}